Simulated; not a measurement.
{"formula": "La2Ir3In5", "space_group": "Cmc2_1", "property": "electric field gradients and quadrupole couplings", "method": {"name": "r²SCAN", "program": "dft", "known_error": "These runs use's own PAW data, which differ from the ground state's."}, "notes": ["The gradients are for atoms at rest. Vzz is the tensor's principal value of largest size. A coupling is the size of eQVzz/h, for the isotope's tabulated quadrupole moment Q (Stone, IAEA, INDC(NDS)-0833, 2021). A site's number counts its element's sites in the structure's order.", "Spin–orbit coupling is left out, which can move the gradients at and beside Ir and In. In our tests it moved some heavy elements' by next to nothing, and Bi's in Bi₂Se₃ by over half."], "caution": "Some of these results are doubtful; see the notes after them.", "values": {"sites": {"La1": {"Vzz_1e21_V_per_m2": 9.59, "asymmetry": 0.18, "isotope": "139La", "quadrupole_coupling_size_MHz": 47.8, "highest_NQR_line_MHz": 10.2}, "La2": {"Vzz_1e21_V_per_m2": 13.6, "asymmetry": 0.52, "isotope": "139La", "quadrupole_coupling_size_MHz": 67.9, "highest_NQR_line_MHz": 14.1}, "Ir1": {"Vzz_1e21_V_per_m2": 26.5, "asymmetry": 0.04, "Vzz_axis": "towards a neighbouring La", "isotope": "191Ir", "quadrupole_coupling_size_MHz": 522, "highest_NQR_line_MHz": 261}, "Ir2": {"Vzz_1e21_V_per_m2": -9.62, "asymmetry": 0.32, "Vzz_axis": "along a", "isotope": "191Ir", "quadrupole_coupling_size_MHz": 190, "highest_NQR_line_MHz": 96.5}, "Ir3": {"Vzz_1e21_V_per_m2": -14.6, "asymmetry": 0.67, "Vzz_axis": "along b", "isotope": "191Ir", "quadrupole_coupling_size_MHz": 287, "highest_NQR_line_MHz": 154}, "In1": {"Vzz_1e21_V_per_m2": 12.2, "asymmetry": 0.72, "isotope": "115In", "quadrupole_coupling_size_MHz": 229, "highest_NQR_line_MHz": 36.5}, "In2": {"Vzz_1e21_V_per_m2": -6.99, "asymmetry": 0.93, "isotope": "115In", "quadrupole_coupling_size_MHz": 130, "highest_NQR_line_MHz": 20.1}, "In3": {"Vzz_1e21_V_per_m2": 11.1, "asymmetry": 0.28, "isotope": "115In", "quadrupole_coupling_size_MHz": 207, "highest_NQR_line_MHz": 34.2}, "In4": {"Vzz_1e21_V_per_m2": -15.4, "asymmetry": 0.39, "isotope": "115In", "quadrupole_coupling_size_MHz": 287, "highest_NQR_line_MHz": 47.3}, "In5": {"Vzz_1e21_V_per_m2": -7.94, "asymmetry": 0.78, "isotope": "115In", "quadrupole_coupling_size_MHz": 148, "highest_NQR_line_MHz": 23.4}}}, "structure": {"cell": {"a": 4.513, "b": 26.628, "c": 7.443}, "sites": [["La", "4a", 0, 0.0278, 0], ["La", "4a", 0, 0.3246, 0.1009], ["Ir", "4a", 0, 0.1099, 0.7661], ["Ir", "4a", 0, 0.2684, 0.6077], ["Ir", "4a", 0, 0.4539, 0.7875], ["In", "4a", 0, 0.0977, 0.3893], ["In", "4a", 0, 0.2067, 0.9073], ["In", "4a", 0, 0.2098, 0.3039], ["In", "4a", 0, 0.3713, 0.5485], ["In", "4a", 0, 0.4475, 0.1686]], "relaxed_in": "r²SCAN", "starting_structure": "a calculated one from the Alexandria database"}, "ground_state": {"method": "r²SCAN", "program": "dft", "energy_above_hull_meV_per_atom": 29, "magnetic_order": "none"}, "notes_on_the_results": {"notes": ["By Löwdin's projections in the DFT code, Ir1's d orbitals hold 8.18 electrons, and dxy + dx²−y² − (dxz + dyz)/2 − dz² is −0.04, with z along the axis of Vzz; Ir2's d orbitals hold 8.23 electrons, and dxy + dx²−y² − (dxz + dyz)/2 − dz² is −0.01, with z along the axis of Vzz; Ir3's d orbitals hold 8.22 electrons, and dxy + dx²−y² − (dxz + dyz)/2 − dz² is −0.01, with z along the axis of Vzz. These counts move charge from anions to cations, so they compare only between sites with like neighbours, and to about 0.03 electron. A positive imbalance makes Vzz more positive, but uneven p orbitals, which aren't counted, often outweigh it.", "The gradient at Ir1, Ir2 and Ir3 is less sure than the known error says.", "At La1, La2, In1, In2, In3, In4 and In5, a coarser mesh of k-points may change the gradient by up to a quarter, or by 0.04 × 10²¹ V/m² where it is small.", "Where the asymmetry is near 1, Vzz's sign and axis say little."]}, "run_times": {"this_property": ["r²SCAN single point with electric field gradients (20 atoms, 450 k-points): 2.7 min on 4 vCPUs (Intel Xeon).", "r²SCAN single point with electric field gradients on a coarser k-mesh as a check (20 atoms, 288 k-points): 2.7 min on 4 vCPUs (Intel Xeon).", "r²SCAN single point (20 atoms, 288 k-points): 66 s on 16 vCPUs (AMD EPYC).", "Together these used 39 vCPU-minutes."]}}